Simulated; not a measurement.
{"property": "hyperfine couplings of a paramagnetic defect, as ESR and ENDOR would see them", "host": "wurtzite AlN", "formula": "AlN", "defect": "Si on a site of Al next to a vacancy of N", "symbol": "Si_Al–v_N", "charge": 1, "spin_S": "1/2", "method": "Every coupling is calculated by DFT, and not measured, in the plane-wave PAW program VASP 6.6.1 (a patched build), with the tensors as in Szász, Hornos, Marsman and Gali (Phys. Rev. B 88, 075202). Each is under its method's name: the screened hybrid HSE06; DD-PBE0, an unscreened hybrid with a share of 1/ε∞ = 0.236 of exact exchange (with ε∞ from r²SCAN in our DFT code); the meta-GGA r²SCAN; or the GGA PBEsol. With less exact exchange a trapped carrier tends to spread further. The cell has 160 sites, on r²SCAN's lattice from our DFT code, with the Γ point alone, a cutoff of 400 eV and the PAW files Al_GW, N and Si_GW. The starting structure and the spin came from an earlier search over sites, shapes and spins, in r²SCAN and HSE06 in our DFT code. HSE06 relaxed it at that spin, aiming at forces under 0.05 eV/Å. Each method was then made self-consistent at that one structure and spin, from HSE06's orbitals. To show the one k-point's error, which is probably smaller in the hybrids, PBEsol was also run on a 2×2×2 Monkhorst–Pack mesh. The contact term includes VASP's perturbative term for the core's polarisation at N, which VASP finds with a GGA's potential in every method. It leaves out the frozen core's polarisation at Al and Si. The calculation is scalar-relativistic, with no spin–orbit coupling, and so has no g shift and no orbital term. It has no vibrations either. Nuclear spins, moments and abundances are from EasySpin's table, after Stone (IAEA INDC(NDS)-0658 and 0650).", "lab_check": "For nuclei other than transition-metal guests' own, the method passed its check against 73 measured couplings of 45 centres: HSE06's median error in a coupling's size was 7%, with 65 within 30%. DD-PBE0's was 7%, r²SCAN's 10% and PBEsol's 19%. HSE06's median error in 16 measured quadrupole couplings' sizes was 8%, and 58 of 71 centres had the point group of their source's model. Signs weren't checked, and many of the measured values were read from abstracts or from others' tables. Another 8 measured centres have no finished calculation.", "known_error": "In tests in HSE06 on a few centres, the largest coupling of the atom with the most spin changed by up to 7% in a cell twice as large (5 centres, in SiC, AlN, Si₃N₄ and HfO₂), by up to 3% with a higher cutoff and finer grids (9 centres), and by under 1% when relaxed further (10). In the first two of those tests, weaker couplings changed by up to 11% and 6%. All of those were at the Γ point. For five more centres in smaller cells of InGaZnO₄, In₂O₃ and ZnO, three of them at a mean-value point, the higher cutoff and finer grids changed none by over 4%. In narrower gaps the spin reaches further, and the errors are larger: for Se⁺ in Si, in PBEsol, 512 sites on a mesh changed the nearest Si's coupling by about 20%, and a weaker one by over a factor of two. Each PAW file was tested on a few small radicals or free ions, against all-electron X2C in PySCF in the same functional, with the coupling's operator by our own code. Each isotope below has VASP's error in a for the worst test with s-like spin, and for the worst with pure p or d spin, whose a comes from polarisation alone, where there was such a test. Those errors are percentages of the all-electron HSE06 value, and a positive one lies on the side away from zero. With p or d spin, much of r²SCAN's and PBEsol's difference from HSE06 in a is this error in the core's treatment, so b and the atoms' spins compare the functionals more fairly. The field gradients weren't tested in that way. Quadrupole couplings of B, Zn, Ga, Ge and In may be somewhat off. Searching 61 defects again, with three times the random moves, found a lower state at 7 of their 183 stable charges (4%).", "definitions": "Couplings are for H = S·A·I, with the state's whole spin S, and include the sign of the isotope's magnetic moment. The isotropic part a is the contact term. The axial part b is half of the dipolar principal value of largest size, so an axial tensor has a + 2b along its axis and a − b across it. At g = 2, 28.0 MHz splits a line by 1 mT. Vzz is the electric field gradient's principal value of largest size, and η is |Vxx − Vyy|/|Vzz|. In the methods other than HSE06, b and Vzz are from the principal values whose axes lie nearest to HSE06's. An atom's spin is the net spin, in electrons, of all the space that is nearer to it than to any other atom, so a vacancy's is shared among its neighbours. The parts by angular momentum are those within its PAW sphere, which misses much of a diffuse orbital and can take in some of a neighbour's. Places are in Å from the defect's middle. They and the axes are in the Cartesian frame of the primitive cell below. A small v is a vacancy.", "notes": ["The quadrupole coupling of Al may be somewhat too small, through its PAW file."], "structure_in_HSE06": {"in_words": "One Si lies on a 4-fold site of Al, with 3 N at 1.79 to 1.80 Å. A 4-fold site of N is empty, 1.96 Å from the Si.", "atoms_as_element_x_y_z_spin": ["Si 0.80 0.47 0.32 0.34", "N 0.80 2.16 -0.28 0.04", "N 2.26 -0.40 -0.28 0.04", "N 0.81 0.46 2.11 0.05", "Al -2.37 0.37 0.23 0.11", "Al -0.86 -2.25 0.23 0.11", "Al -0.85 -0.50 -2.24 0.09"]}, "spin_on_all_atoms_by_element": {"HSE06": {"Al": 0.38, "N": 0.28, "Si": 0.34}, "DD-PBE0": {"Al": 0.38, "N": 0.28, "Si": 0.34}, "r²SCAN": {"Al": 0.37, "N": 0.28, "Si": 0.35}, "PBEsol": {"Al": 0.39, "N": 0.29, "Si": 0.32}, "PBEsol on the mesh": {"Al": 0.4, "N": 0.29, "Si": 0.32}}, "isotopes": {"²⁹Si": {"I": "1/2", "γ/2π_MHz/T": -8.465, "natural_abundance_percent": 4.6832, "tests_on_radicals": {"with s-like spin": {"all_electron_a_in_HSE06_MHz": -416, "VASP's_error_percent": {"HSE06": 1, "r²SCAN": -5, "PBEsol": 2}}, "with pure p spin": {"all_electron_a_in_HSE06_MHz": -145, "VASP's_error_percent": {"HSE06": 3, "r²SCAN": -15, "PBEsol": 8}}, "VASP's_error_in_b_in_HSE06_percent": -1}}, "²⁷Al": {"I": "5/2", "γ/2π_MHz/T": 11.103, "Q_barn": 0.1466, "natural_abundance_percent": 100.0, "tests_on_radicals": {"with s-like spin": {"all_electron_a_in_HSE06_MHz": 640, "VASP's_error_percent": {"HSE06": -1, "r²SCAN": -5, "PBEsol": 0}}, "with pure p spin": {"all_electron_a_in_HSE06_MHz": -118, "VASP's_error_percent": {"HSE06": 4, "r²SCAN": 11, "PBEsol": -4}}, "VASP's_error_in_b_in_HSE06_percent": 0}}, "¹⁴N": {"I": "1", "γ/2π_MHz/T": 3.078, "Q_barn": 0.02044, "natural_abundance_percent": 99.632, "tests_on_radicals": {"with s-like spin": {"all_electron_a_in_HSE06_MHz": 127, "VASP's_error_percent": {"HSE06": 2, "r²SCAN": 13, "PBEsol": 5}}, "with pure p spin": {"all_electron_a_in_HSE06_MHz": 26.2, "VASP's_error_percent": {"HSE06": 6, "r²SCAN": 67, "PBEsol": 22}}, "VASP's_error_in_b_in_HSE06_percent": 3}}}, "about_the_shells": "No symmetry was imposed on the runs. The approximate point group has those of the crystal's operations that keep the nearby atoms within 0.07 Å (0.2 Å in a flexible network, if its bonds match), and the main spins and their couplings within 15%, in HSE06 or on a mesh if one was run. Spins and tensors are averaged over it, since the supercell and its k-point often have less symmetry than the defect. Where they split like nuclei by more than that, the group found is too low. A shell is the nuclei of one element that lie about as far from the defect's middle and whose principal values match within about 5% of the largest, by symmetry or by chance. Its values are their mean, and its place, neighbours and axis are those of one of them. Only the defect's own atoms, those with the most spin and the most strongly coupled are given, and none that lies nearly as close to the defect's image in the next cell. The values are for one frozen structure, whose spin can be gathered on fewer atoms than ESR finds. A real centre that hops or tunnels between like distortions shows their average, and one on another of the host's sites may differ.", "approximate_point_group": "Cs", "shells": [{"nucleus": "²⁹Si", "count": 1, "role": "the defect's own and the one with the most spin in HSE06", "place_Å": "0.80 0.47 0.32", "neighbours": "3 N at 1.79 to 1.80 Å", "spin_on_each_atom": {"HSE06": 0.344, "DD-PBE0": 0.343, "r²SCAN": 0.351, "PBEsol": 0.317, "PBEsol on the mesh": 0.315}, "spin_in_its_sphere_in_HSE06": {"s": 0.074, "p": 0.114, "d": 0.004}, "isotropic_a_MHz": {"HSE06": -684, "DD-PBE0": -682, "r²SCAN": -712, "PBEsol": -624, "PBEsol on the mesh": -632}, "axial_b_MHz": {"HSE06": -39.7, "DD-PBE0": -39.6, "r²SCAN": -40.0, "PBEsol": -35.3, "PBEsol on the mesh": -34.9}, "principal_values_in_HSE06_MHz": [-763, -645, -644], "axis_of_b_in_HSE06": "0.83 0.48 0.30"}, {"nucleus": "²⁷Al", "count": 2, "place_Å": "-0.86 -2.25 0.23", "from_the_nearest_atom_with_the_most_spin_Å": 3.19, "neighbours": "3 N at 1.88 to 1.90 Å", "spin_on_each_atom": {"HSE06": 0.113, "DD-PBE0": 0.113, "r²SCAN": 0.111, "PBEsol": 0.112, "PBEsol on the mesh": 0.114}, "spin_in_its_sphere_in_HSE06": {"s": 0.009, "p": 0.016, "d": 0.008}, "isotropic_a_MHz": {"HSE06": 86.5, "DD-PBE0": 86.8, "r²SCAN": 91.6, "PBEsol": 91.8, "PBEsol on the mesh": 96.7}, "axial_b_MHz": {"HSE06": 7.92, "DD-PBE0": 7.9, "r²SCAN": 8.22, "PBEsol": 7.3, "PBEsol on the mesh": 7.54}, "principal_values_in_HSE06_MHz": [102, 79.8, 77.4], "axis_of_b_in_HSE06": "-0.45 0.76 -0.48", "quadrupole_coupling_eQVzz/h_MHz": {"HSE06": 10.5, "DD-PBE0": 10.6, "r²SCAN": 9.88, "PBEsol": 10.4, "PBEsol on the mesh": 10.3}, "η_in_HSE06": 0.46}, {"nucleus": "²⁷Al", "count": 1, "place_Å": "-0.85 -0.50 -2.24", "from_the_nearest_atom_with_the_most_spin_Å": 3.2, "neighbours": "3 N at 1.87 to 1.89 Å", "spin_on_each_atom": {"HSE06": 0.094, "DD-PBE0": 0.094, "r²SCAN": 0.093, "PBEsol": 0.097, "PBEsol on the mesh": 0.093}, "spin_in_its_sphere_in_HSE06": {"s": 0.007, "p": 0.014, "d": 0.006}, "isotropic_a_MHz": {"HSE06": 62.2, "DD-PBE0": 62.8, "r²SCAN": 67.7, "PBEsol": 73.0, "PBEsol on the mesh": 66.9}, "axial_b_MHz": {"HSE06": 7.52, "DD-PBE0": 7.52, "r²SCAN": 7.8, "PBEsol": 7.38, "PBEsol on the mesh": 7.02}, "principal_values_in_HSE06_MHz": [77.2, 54.9, 54.4], "axis_of_b_in_HSE06": "-0.37 -0.21 0.90", "quadrupole_coupling_eQVzz/h_MHz": {"HSE06": 14.3, "DD-PBE0": 14.3, "r²SCAN": 13.5, "PBEsol": 13.7, "PBEsol on the mesh": 13.7}, "η_in_HSE06": 0.18}, {"nucleus": "¹⁴N", "count": 1, "place_Å": "0.81 0.46 2.11", "from_the_nearest_atom_with_the_most_spin_Å": 1.8, "neighbours": "1 Si at 1.80 Å and 3 Al at 1.91 to 1.94 Å", "spin_on_each_atom": {"HSE06": 0.051, "DD-PBE0": 0.051, "r²SCAN": 0.05, "PBEsol": 0.051, "PBEsol on the mesh": 0.049}, "spin_in_its_sphere_in_HSE06": {"s": 0.006, "p": 0.029}, "isotropic_a_MHz": {"HSE06": 18.7, "DD-PBE0": 18.7, "r²SCAN": 20.4, "PBEsol": 18.0, "PBEsol on the mesh": 17.4}, "core's_part_of_a_in_HSE06_MHz": -1.96, "axial_b_MHz": {"HSE06": 2.43, "DD-PBE0": 2.43, "r²SCAN": 2.44, "PBEsol": 2.28, "PBEsol on the mesh": 2.24}, "principal_values_in_HSE06_MHz": [23.5, 16.4, 16.1], "axis_of_b_in_HSE06": "0.53 0.31 0.79", "quadrupole_coupling_eQVzz/h_MHz": {"HSE06": 0.96, "DD-PBE0": 0.97, "r²SCAN": 0.96, "PBEsol": 0.91, "PBEsol on the mesh": 0.89}, "η_in_HSE06": 0.12}, {"nucleus": "¹⁴N", "count": 2, "place_Å": "2.26 -0.40 -0.28", "from_the_nearest_atom_with_the_most_spin_Å": 1.79, "neighbours": "1 Si at 1.79 Å and 3 Al at 1.92 to 1.95 Å", "spin_on_each_atom": {"HSE06": 0.041, "DD-PBE0": 0.041, "r²SCAN": 0.041, "PBEsol": 0.041, "PBEsol on the mesh": 0.04}, "spin_in_its_sphere_in_HSE06": {"s": 0.004, "p": 0.025}, "isotropic_a_MHz": {"HSE06": 13.9, "DD-PBE0": 13.8, "r²SCAN": 15.5, "PBEsol": 12.8, "PBEsol on the mesh": 14.2}, "core's_part_of_a_in_HSE06_MHz": -1.74, "axial_b_MHz": {"HSE06": 2.11, "DD-PBE0": 2.12, "r²SCAN": 2.11, "PBEsol": 2.0, "PBEsol on the mesh": 1.87}, "principal_values_in_HSE06_MHz": [18.1, 11.9, 11.7], "axis_of_b_in_HSE06": "1.00 0.07 -0.03", "quadrupole_coupling_eQVzz/h_MHz": {"HSE06": 1.03, "DD-PBE0": 1.04, "r²SCAN": 1.04, "PBEsol": 0.97, "PBEsol on the mesh": 0.96}, "η_in_HSE06": 0.11}, {"nucleus": "¹⁴N", "count": 2, "place_Å": "-3.95 -0.48 -0.33", "from_the_nearest_atom_with_the_most_spin_Å": 4.88, "neighbours": "4 Al at 1.88 to 1.90 Å", "spin_on_each_atom": {"HSE06": 0.042, "DD-PBE0": 0.042, "r²SCAN": 0.043, "PBEsol": 0.041, "PBEsol on the mesh": 0.04}, "spin_in_its_sphere_in_HSE06": {"s": 0.005, "p": 0.024}, "isotropic_a_MHz": {"HSE06": 13.7, "DD-PBE0": 13.7, "r²SCAN": 15.2, "PBEsol": 12.8, "PBEsol on the mesh": 14.0}, "core's_part_of_a_in_HSE06_MHz": -1.63, "axial_b_MHz": {"HSE06": 1.92, "DD-PBE0": 1.92, "r²SCAN": 2.01, "PBEsol": 1.87, "PBEsol on the mesh": 1.74}, "principal_values_in_HSE06_MHz": [17.5, 11.8, 11.7], "axis_of_b_in_HSE06": "0.99 -0.10 0.00", "quadrupole_coupling_eQVzz/h_MHz": {"HSE06": 0.12, "DD-PBE0": 0.12, "r²SCAN": 0.13, "PBEsol": 0.13, "PBEsol on the mesh": 0.12}, "η_in_HSE06": 0.66}, {"nucleus": "²⁷Al", "count": 2, "place_Å": "2.35 3.14 0.29", "from_the_nearest_atom_with_the_most_spin_Å": 3.09, "neighbours": "4 N at 1.87 to 1.92 Å", "spin_on_each_atom": {"HSE06": 0.007, "DD-PBE0": 0.007, "r²SCAN": 0.007, "PBEsol": 0.007, "PBEsol on the mesh": 0.009}, "spin_in_its_sphere_in_HSE06": {"s": 0.002, "p": 0.003, "d": 0.002}, "isotropic_a_MHz": {"PBEsol on the mesh": 20.1}, "axial_b_MHz": {"HSE06": 1.14, "DD-PBE0": 1.14, "r²SCAN": 1.14, "PBEsol": 1.11, "PBEsol on the mesh": 1.16}, "principal_values_in_HSE06_MHz": [14.3, 10.9, 10.8], "axis_of_b_in_HSE06": "0.86 0.33 0.39", "quadrupole_coupling_eQVzz/h_MHz": {"HSE06": 3.68, "DD-PBE0": 3.68, "r²SCAN": 3.56, "PBEsol": 3.59, "PBEsol on the mesh": 3.57}, "η_in_HSE06": 0.62}, {"nucleus": "²⁷Al", "count": 2, "place_Å": "-2.36 -4.98 0.27", "from_the_nearest_atom_with_the_most_spin_Å": 6.3, "neighbours": "4 N at 1.88 to 1.90 Å", "spin_on_each_atom": {"HSE06": 0.005, "DD-PBE0": 0.005, "r²SCAN": 0.006, "PBEsol": 0.006, "PBEsol on the mesh": 0.007}, "spin_in_its_sphere_in_HSE06": {"s": 0.002, "p": 0.003, "d": 0.001}, "isotropic_a_MHz": {"PBEsol": 12.1, "PBEsol on the mesh": 18.5}, "axial_b_MHz": {"HSE06": 1.24, "DD-PBE0": 1.25, "r²SCAN": 1.32, "PBEsol": 1.28, "PBEsol on the mesh": 1.27}, "principal_values_in_HSE06_MHz": [13.8, 10.1, 10.1], "axis_of_b_in_HSE06": "-0.08 0.92 -0.38", "quadrupole_coupling_eQVzz/h_MHz": {"HSE06": 1.54, "DD-PBE0": 1.55, "r²SCAN": 1.53, "PBEsol": 1.49, "PBEsol on the mesh": 1.47}, "η_in_HSE06": 0.32}], "agreement_between_methods": {"about": "Each is against HSE06. The overlap is 1 − Σ|s − s′|/Σ(|s| + |s′|) over all atoms, and is 1 where their spins are the same. The counts and the mean are over the shells above that have a principal value of 5 MHz or more in HSE06, and the mean is of the changes' sizes, in the principal value whose axis lies nearest to that of HSE06's largest. DD-PBE0 has nearly HSE06's share of exact exchange in this host, so their agreement is little test.", "DD-PBE0": {"overlap_of_the_atoms'_spins": 1.0, "shells_with_the_same_sign_of_a": "8 of 8", "same_strongest_shell": true, "mean_change_in_the_largest_principal_value_percent": 0}, "r²SCAN": {"overlap_of_the_atoms'_spins": 0.99, "shells_with_the_same_sign_of_a": "8 of 8", "same_strongest_shell": true, "mean_change_in_the_largest_principal_value_percent": 8}, "PBEsol": {"overlap_of_the_atoms'_spins": 0.97, "shells_with_the_same_sign_of_a": "8 of 8", "same_strongest_shell": true, "mean_change_in_the_largest_principal_value_percent": 7}}, "host_crystal": {"space_group": "P6_3mc", "primitive_cell_Å": ["3.1071 0.0000 0.0000", "-1.5536 2.6908 0.0000", "0.0000 0.0000 4.9789"], "supercell_matrix": [[-4, 0, 0], [1, -2, 2], [2, 5, 0]], "nearest_image_Å": 12.4}, "run_times": ["a rough start in PBEsol or PBEsol+U, an HSE06 relaxation, and the couplings in HSE06 and then in the three other methods, and in PBEsol on a mesh, in VASP (159 atoms): 3,168 s on 16 vCPUs (Intel Xeon)."]}